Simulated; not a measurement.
{"formula": "Ni3Cu", "space_group": "Pm-3m", "property": "relaxed structure and formation energy", "method": {"name": "r²SCAN", "program": "dft", "known_error": "On magnetic metals in our tests, it missed measured formation enthalpies by 0.08 eV per atom and volumes by 2% on average. Its competing phases and elements may have used one too. Put on one zero, their energies agreed within 0.13 meV per atom in nine of ten, but about one magnetic run in fifty ended in another state."}, "notes": ["A learned potential took the relaxation's first steps, and DFT finished it. No distortion of lower symmetry was looked for, except any that an order of spins or orbitals brings, so the crystal may be unstable against one.", "The hull is built from a list of measured and predicted phases of these elements, in the same method. Most of those were relaxed by a learned potential and then loosely by DFT, which in a few left the potential's cell as it was.", "In our tests the cohesive energies of 22 transition metals missed by 0.4 eV per atom on average, and a compound carries its elements' errors in proportion.", "The states at the Fermi level are averaged over about 0.1 eV.", "The formation energy is relative to ferromagnetic fcc Ni and fcc Cu.", "r²SCAN can give a metal moments that are too large, or that the real one lacks, and can choose the wrong order."], "caution": "Some of these results are doubtful; see the notes after them.", "structure": {"cell": {"a": 3.497}, "sites": [["Ni", "3c", 0, 0.5, 0.5], ["Cu", "1a", 0, 0, 0]], "relaxed_in": "r²SCAN", "before_relaxation": {"source": "an ordered model of a disordered alloy, made by putting other elements into a structure from the Materials Project or the Crystallography Open Database and relaxing it with the learned potential PET-OMat", "space_group": "Pm-3m", "cell": {"a": 3.528}, "sites": [["Ni", "3c", 0, 0.5, 0.5], ["Cu", "1a", 0, 0, 0]]}}, "values": {"formation_energy_eV_per_atom": 0.054, "energy_above_hull_meV_per_atom": 54, "cohesive_energy_eV_per_atom": 4.41, "band_gap_eV": 0.0, "states_at_fermi_level_per_eV_per_atom": 0.83, "unenhanced_sommerfeld_coefficient_mJ_per_K2_per_mol_of_atoms": 1.96, "density_g_per_cm3": 9.3, "volume_Å3_per_atom": 10.69, "magnetic_order": "ferromagnetic", "kind_of_order_is_decided_in_this_method": true, "net_moment_μB_per_formula_unit": 1.71, "dimensions_of_bonding": 3, "is_polar": false, "nearest_neighbours_Å": {"Ni–Cu": 2.47, "Ni–Ni": 2.47}, "neighbours": {"Ni": "8 Ni at 2.47 Å and 4 Cu at 2.47 Å [cuboctahedron]", "Cu": "12 Ni at 2.47 Å [cuboctahedron]"}, "shortest_distances_of_other_pairs_Å": {"Cu–Cu": 3.5}, "lowest_mixture_of_other_formulas": [{"formula": "Ni", "share_of_atoms": 0.75}, {"formula": "Cu", "share_of_atoms": 0.25}], "energy_above_that_mixture_meV_per_atom": 54}, "notes_on_the_results": {"notes": ["Another structure of this formula, one from Alexandria in space group R-3m, lies 28 meV per atom below the crystal. That structure has a formation energy of 0.026 eV per atom and 10.7 Å³ per atom, and is listed with 4 atoms in its primitive cell. On its own mesh of k-points, that structure's gap is zero in r²SCAN."]}, "run_times": {"relaxation_and_ground_state": ["The learned potential PET-OMat, first guess at the structure, which DFT may not use (4 atoms): 9 s on 4 vCPUs (AMD EPYC).", "r²SCAN single point, 6 runs: from 4 s (4 atoms, 256 k-points, spin-polarised) to 34 s (8 atoms, 980 k-points, spin-polarised) on 4 vCPUs, summing to 71 s.", "r²SCAN single point (16 atoms, 256 k-points, spin-polarised, light settings): 10 s on 16 vCPUs (AMD EPYC).", "r²SCAN relaxation, 2 runs (spin-polarised, 5 steps): 9 s (4 atoms, 864 k-points) and 45 s (8 atoms, 432 k-points) on 4 vCPUs (Intel Xeon 6975P-C).", "r²SCAN relaxation (4 atoms, 5,324 k-points, spin-polarised, 4 steps): 15 s on 16 vCPUs (Intel Xeon).", "r²SCAN single point, 4 runs (spin-polarised, light settings): from 13 s (4 atoms, 11×11×11 k-mesh) to 2.1 min (8 atoms, 512 k-points) on 4 vCPUs, summing to 3.2 min.", "r²SCAN single point with band energies (4 atoms, 5,324 k-points, bands at 176 k-points, spin-polarised): 17 s on 4 vCPUs (Intel Xeon 6975P-C).", "Together these used 29 vCPU-minutes."]}}